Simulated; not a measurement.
{"formula": "ZrTaB3", "space_group": "Cmcm", "property": "optical response and colour of a metal", "method": {"name": "r²SCAN", "program": "dft", "known_error": "In our tests on 21 metals, its reflectance near 633 nm missed the measured one by 4 percentage points in the median, but by 19 to 28 in copper, TiN and AuAl₂, and in an earlier test by 38 in VN."}, "notes": ["The spectrum is that of independent particles, without local fields or spin–orbit coupling. The free electrons' damping isn't calculated, but taken as 0.1 eV. The transitions between bands are smeared by 0.1 eV, and their lifetimes, which would smooth peaks and dips, are left out.", "A reflectance is a flat surface's at normal incidence, and the colour is that of its mirror reflection in daylight. They and ε are means over polarisations. The film is free-standing and has that mean ε, and the sunlight is AM1.5G. The sphere is far smaller than the wavelength, and a value for a range is a mean over photon energy.", "The lowest plasmon is taken as the first energy at which ε₁ rises through zero with an ε₂ under 2, or under 5 if that zero is sharp. The strongest peak of energy loss can lie far higher. Over 8 eV ε₁ often grazes zero, so the plasmon can be many eV wide, and another zero could have counted. Its energy hasn't been tested against measurement."], "structure": {"cell": {"a": 3.42, "b": 19.655, "c": 3.165}, "sites": [["Zr", "4c", 0, 0.0704, 0.25], ["Ta", "4c", 0, 0.7955, 0.25], ["B", "4c", 0, 0.3826, 0.25], ["B", "4c", 0, 0.4765, 0.25], ["B", "4c", 0, 0.6675, 0.25]], "relaxed_in": "r²SCAN", "starting_structure": "a calculated one, made by putting other elements into a structure from the Materials Project or the Crystallography Open Database and relaxing it with the learned potential PET-OMat"}, "values": {"unscreened_plasma_energy_of_free_electrons_eV": 4.19, "least_unscreened_plasma_energy_over_polarisations_eV": 3.87, "polarisation_of_plasmon_and_onset": "along c", "lowest_plasmon_eV": 22.19, "interband_onset_eV": null, "reflectance_percent": {"450 nm": 49, "550 nm": 51, "633 nm": 53, "650 nm": 53}, "permittivity_at_633_nm": {"ε1": 3.0, "ε2": 21}, "interband_ε2": {"0.5 eV": 53, "0.75 eV": 38, "1 eV": 33, "1.25 eV": 28, "1.5 eV": 25, "2 eV": 21, "3 eV": 15, "5 eV": 10}, "colour_CIELAB": {"L*": 77, "a*": 0, "b*": 3, "C*": 3}, "sunlight_absorbed_by_an_opaque_piece_percent": 44, "daylight_through_a_10_nm_film_percent": 22, "width_of_hyperbolic_range_eV": 0.0, "absorption_of_a_small_sphere_in_water_um2_per_um3": {"400 to 700 nm": 13, "700 to 1350 nm": 5.0}, "mean_interband_ε2_from_800_to_2500_nm": 34}, "ground_state": {"method": "r²SCAN", "program": "dft", "energy_above_hull_meV_per_atom": 29, "magnetic_order": "none"}, "notes_on_the_results": {"notes": ["The free electrons' plasma energy is 4.19 eV (4.0 along a, 3.9 along b and 4.7 along c). The plasmon is given for light polarised along c, where the crystal conducts best. That polarisation's ε₁ first rises through zero at 1.56 eV, but with an ε₂ of 22 that is too damped to count as a plasmon. The lowest zero that is sharp, or has little loss, is the plasmon at 22.19 eV.", "For light polarised along c, the ε₂ of the transitions between bands is already over 1 at 0.3 eV, the lowest energy that is looked at, so no onset is given. A clear window, in which it stays under 1 just above the plasmon, is looked for only where the plasmon lies under 5 eV.", "At 633 nm, depending on the polarisation, it reflects 54% along a, 54% along b and 50% along c, a contrast of 5 points by the unrounded values.", "The absorption of a small sphere of it in water has no strong, clear peak between 0.5 and 5 eV, but rises to 44 μm² per μm³ by 5 eV. The sphere's plasmon needs ε₁ near −3.5 and a small ε₂.", "From 5.35 eV to 7.46 eV, ε₁ is negative for one polarisation and positive for another, and that is the widest of several such stretches. But to count as hyperbolic it has to be larger in size than ε₂ in both, and no such range is 0.05 eV wide. Within that stretch it comes nearest at 6.52 eV, where ε is −1.3 + 8.6i along a, 1.7 + 8.1i along b and 1.1 + 8.0i along c."]}, "run_times": {"this_property": ["r²SCAN single point with independent-particle optics (10 atoms, 640 k-points, 320-point k-mesh for the optics, 92 bands, k·p interpolation between the k-points): 64 s on 4 vCPUs (AMD EPYC)."]}}